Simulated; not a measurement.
{"formula": "HgTe", "space_group": "Fm-3m", "property": "plasma frequency and Fermi velocity", "method": {"name": "r²SCAN+rVV10", "program": "The DFT code and BoltzTraP2 26.3.1", "known_error": "In our tests on 28 metals, its plasma frequencies missed the measured ones by 13% in the median and were mostly too high, most of all in the magnets Fe and FeSn, at 1.7 and 2.6 times the measured."}, "notes": ["BoltzTraP2 interpolated the bands from 120 irreducible k-points. The sums over the Fermi surface are at 300 K, without spin–orbit coupling. The plasma frequency is Drude's, unscreened. All electrons are taken to have one mean free path λ, which isn't calculated. Correlations that make electrons heavier are left out.", "The remaining notes are on the crystal's structure and ground state.", "A real form can lie above another if it is made at high pressure or temperature. DFT can also misrank two forms, as r²SCAN puts rutile above anatase, and hcp Co above bcc."], "values": {"plasma_frequency_eV": 6.45, "rms_fermi_velocity_1e5_m_per_s": 8.78, "resistivity_times_mean_free_path_1e-16_ohm_m2": 11.2}, "structure": {"cell": {"a": 6.045}, "sites": [["Hg", "4a", 0, 0, 0], ["Te", "4b", 0.5, 0.5, 0.5]], "relaxed_in": "r²SCAN+rVV10", "starting_structure": "a calculated one from the Materials Project"}, "ground_state": {"method": "r²SCAN+rVV10", "program": "dft", "energy_above_hull_meV_per_atom": 94, "magnetic_order": "none"}, "notes_on_the_results": {"notes": ["The remaining notes are on the crystal's structure and ground state.", "The crystal lies 94 meV per atom above another structure of this formula, a measured one (COD 1537778) in space group F-43m."]}, "run_times": {"this_property": ["r²SCAN+rVV10 single point with band energies, 3 runs (2 atoms, 9×9×9 k-mesh): from 6 s (bands at 56 k-points) to 7 s (bands at 320 k-points) on 4 vCPUs (Intel Xeon), summing to 19 s.", "BoltzTraP2, band interpolation and Boltzmann transport, 2 runs (2 atoms, 3 bands): 11 s (56 irreducible k-points) and 11 s (120 irreducible k-points) on 4 vCPUs (AMD EPYC).", "Together these used 2.7 vCPU-minutes."]}}